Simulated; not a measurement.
{"step": "NH2N* → NH2* + N*", "face": "Rh(100)", "about": "Part of a network of reactions for the thermal atomic layer deposition of Rh on itself. The slab was cut from the crystal at rev-vdW-DF2's lattice (a = 3.811 Å), and is 7.6 Å thick, with its lowest 60% of atoms held. In rev-vdW-DF2 its surface energy is 14% above that of the lowest face that was tried, (111). In rev-vdW-DF2's tests of this slab with Cl, CO and an adatom, a finer k-mesh than the energies' moved an energy of adsorption by up to 0.01 eV (0.6%), a wider cell (where the site was the same) by 0.007 eV (0.4%), and more held layers by 0.02 eV (1.1%), where the percentages are of those energies' mean size.", "method": "Plane-wave PAW DFT in our DFT code. rev-vdW-DF2 made the structures and vibrations, from starts that learned potentials proposed, and r²SCAN+rVV10, optB88-vdW and RPBE are single points on those structures. optB88-vdW is close kin to rev-vdW-DF2, so their agreement shows little, and RPBE has no dispersion, so it binds large fragments too weakly. A star marks what is adsorbed. Each fragment is alone in its cell on a clean face, where a film that grows is crowded and rough. Energies are electronic, with no zero-point energy unless they say so. The slab is Rh80, with its lowest 48 atoms held, in a cell of 1.16 nm² by 22.5 Å, with a dipole correction. Its k-mesh is 2×2 shifted for structures and 3×3 for energies, which are extrapolated from a Gaussian smearing of 0.2 eV. Each energy had a search for lower electronic states. rev-vdW-DF2's also tested for a magnet, and the other methods have spin only where it found one. Wavenumbers are with the slab held still, so by the reduced mass the stretch of a bond to one of its atoms is too low, by up to about half where that atom is much the lighter. Reactants and products are each at their lowest found, and apart, from runs that aren't among those timed here. Atoms count as bonded within 1.22 times the sum of their covalent radii plus 0.1 Å, and hollows of different stacking aren't told apart.", "search": "The learned potential PET-MAD began 18 scans and 40 guesses with the bonds half made, and refined the lowest, which it also tried at 24 other places. Another learned potential climbed from 32 copies of the lowest tops. DFT tried 2 of the lowest paths, and a lower one may exist. Moves between sites and conformers are taken to be faster than the step. One calculator jumped between all these structures, which is the likely cause of any warning on its trajectory's energy.", "known_errors": ["Against 15 barriers of small molecules on Ru, Rh, Ir and NiAl, derived from measurements (three are those of functionals that match molecular beams, one of them RPBE), the mean absolute error was 0.41 eV (46% of the mean size) in rev-vdW-DF2, 0.50 (55%) in r²SCAN+rVV10, 0.35 (39%) in optB88-vdW and 0.16 (18%) in RPBE. On average rev-vdW-DF2 put the 7 from the gas 0.56 eV (77%) too low, the 5 splittings on the surface 0.29 eV (31%) too low and the 3 recombinations 0.28 eV (22%) too high. In rev-vdW-DF2, 29 differences between them of over 0.2 eV (0.87 on average) were 58% off, and 86% had the right sign. So rev-vdW-DF2 missed our pass mark (0.2 eV and 25%, with differences under 50% off and 85% right in sign). RPBE met it. Trends between faces are barely tested. No measured case had a halogen, a precursor or a large ligand, or was on Mo or a silicide.", "A random 162 steps were searched again on PET-MAD alone, about three times as hard and from another seed. In rev-vdW-DF2 its top was over 0.1 eV lower (about 14% of a typical barrier) in 24, and that much higher in 11. Only 10 of the lower ones were converged saddles that lead to the products, and those were at most 0.5 eV lower.", "As a test of the program alone, VASP made r²SCAN+rVV10 single points on the same structures for 1099 steps of smaller fragments without spin. Its barriers differed from our DFT code's by a mean 0.004 eV (0.6% of their mean size), and by at most 0.03."], "outcome": "The top is a saddle that was converged on DFT's forces, with a negative curvature along its mode. DFT relaxations from its two sides gave the structures before and after it. Those could stop at 0.05 eV/Å, so either may be a shelf and no true minimum.", "top_above_the_reactants_eV": {"rev-vdW-DF2": 0.65, "r²SCAN+rVV10": 0.7, "optB88-vdW": 0.59, "RPBE": 0.65, "range": "0.11 eV, 17% of their mean size (0.11 eV without RPBE)"}, "reaction_energy_eV": {"rev-vdW-DF2": -1.43, "r²SCAN+rVV10": -1.56, "optB88-vdW": -1.43, "RPBE": -1.33, "range": "0.23 eV, 16% of their mean size (0.13 eV without RPBE)", "signs": "agree"}, "rates": {"about": "By transition-state theory, at kT/h over the highest in free energy of the top and the two sides, with no tunnelling, diffusion or count of equivalent paths. Where two fragments meet, a constant is per site, and is to be multiplied by both coverages. The adsorbate's atoms vibrate harmonically on a rigid slab, with imaginary modes and those under 50 cm⁻¹ raised to that, which understates the entropy of what is loosely bound.", "°C": [200, 300, 400], "forward": {"rev-vdW-DF2_zero_point_change_to_the_top_eV": -0.05, "rev-vdW-DF2_prefactor_over_the_top_at_300_°C_per_s": "1.0e+12", "log10_rate_constant_per_s": {"rev-vdW-DF2": [5.5, 6.7, 7.5], "r²SCAN+rVV10": [5.1, 6.3, 7.1], "optB88-vdW": [6.1, 7.2, 7.9], "RPBE": [5.5, 6.7, 7.5], "range": [1.0, 0.9, 0.8], "range_without_RPBE": [1.0, 0.9, 0.8]}}, "backward": {"rev-vdW-DF2_zero_point_change_to_the_top_eV": -0.03, "rev-vdW-DF2_prefactor_over_the_top_at_300_°C_per_s": "7.5e+12", "log10_rate_constant_per_s": {"rev-vdW-DF2": [-9.1, -5.2, -2.5], "r²SCAN+rVV10": [-10.9, -6.7, -3.8], "optB88-vdW": [-8.4, -4.7, -2.0], "RPBE": [-7.9, -4.3, -1.7], "range": [3.0, 2.4, 2.1], "range_without_RPBE": [2.5, 2.0, 1.8]}}}, "in_rev-vdW-DF2": {"apart": {"NH2N*": "N to 4 Rh", "NH2*": "N to 2 Rh", "N*": "N to 4 Rh"}, "along_the_path": {"before": {"eV_against_the_top_on_the_structures_mesh": -0.46, "parting_N1–N2_Å": 1.43, "bonded": "N to 2 Rh; N to 1 Rh"}, "top": {"eV_against_the_top_on_the_structures_mesh": 0.0, "parting_N1–N2_Å": 1.98, "bonded": "N to 2 Rh; N to 1 Rh"}, "after": {"eV_against_the_top_on_the_structures_mesh": -1.59, "parting_N1–N2_Å": 3.04, "bonded": "N to 2 Rh (×2)"}}, "at_the_top": {"bonds_to_the_slab_Å": {"N1–Rh(s)": [1.86, 1.86], "N2–Rh(s)": [2.01]}, "own_bonds_Å": {"N2–H3": 1.02, "N2–H4": 1.03}, "bader_charge_e": -0.59, "bader_charges_e": {"N1": -0.52, "N2": -0.83, "H3": 0.39, "H4": 0.38}, "work_function_eV": {"clean": 5.37, "with_it": 5.0}, "d_band_centre_of_the_bonded_atoms_when_clean_eV": -1.69, "largest_move_of_a_slab_atom_Å": 0.19, "wavenumbers_cm-1": "349i 148 211 427 446 507 542 648 702 1457 3321 3439", "structure_Å": "N1 0.00 0.00 1.37; N2 0.59 1.82 1.89; H3 1.28 1.52 2.59; H4 -0.21 2.26 2.36; Rh(s) 1.34 -0.33 0.13; Rh(s) -1.42 -0.25 0.19; Rh(s) 1.28 2.44 0.11"}}, "run_times": ["a search for a fragment's poses with the learned potential PET-MAD (84 atoms): 159 s on 16 vCPUs (AMD EPYC).", "a search for a step's saddles with the learned potential PET-MAD (84 atoms): 885 s on 16 vCPUs (Intel Xeon).", "rev-vdW-DF2 search for a saddle and its ends in our DFT code, with the learned potential PET-MAD choosing the steps (84 atoms): 858 s on 16 vCPUs (Intel Xeon).", "rev-vdW-DF2 relaxation of a slab in our DFT code (80 atoms): 67 s on 16 vCPUs (Intel Xeon).", "rev-vdW-DF2 single point on a slab in our DFT code, with a search for lower electronic states, 3 runs (80 to 84 atoms): 26 to 531 s each on 16 vCPUs (AMD EPYC).", "r²SCAN+rVV10 single point on a slab in our DFT code, with a search for lower electronic states, 2 runs (80 to 84 atoms): 146 to 309 s each on 16 vCPUs (AMD EPYC, Intel Xeon).", "optB88-vdW single point on a slab in our DFT code, with a search for lower electronic states, 2 runs (80 to 84 atoms): 49 to 98 s each on 16 vCPUs (AMD EPYC, Intel Xeon).", "RPBE single point on a slab in our DFT code, with a search for lower electronic states, 2 runs (80 to 84 atoms): 41 to 63 s each on 16 vCPUs (AMD EPYC, Intel Xeon).", "searches for saddles and their ends with a learned potential, and not DFT (84 atoms): 23 s on one shared H100.", "rev-vdW-DF2 force constants of an adsorbate by finite differences in our DFT code (84 atoms): 820 s on 16 vCPUs (Intel Xeon)."]}